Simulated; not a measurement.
{"series": "Co through openings in monolayer 1T-ZrS₂", "what_changes": "the opening", "about": "These values are gathered from the members' own records, and the series may have further members that aren't given here. A pair of members is compared in the methods that have both. The methods disagree on it if two put it in opposite orders, each by more than any stated margin, and it's otherwise too close to tell if one is within that margin. Signs are counted likewise. A percentage is null where the mean size is within the margin. Agreement between methods doesn't show that they're right.", "quantities": [{"quantity": "the barrier for one neutral atom to pass through, from where it lands on the upper face (0 where it falls into the opening; a low one can hide a deep trap, as it leaves out the energy to get away), in eV", "methods_and_checks": ["Plane-wave PAW DFT in our DFT code, on a neutral, free-standing sheet. r²SCAN+rVV10 (in TaS₂ and NbS₂, rev-vdW-DF2) relaxed the minima and paths, which the learned potential PET-MAD-S 1.6 proposed, and the other functionals are single points at its structures. The barriers are unchecked, as we found no measured one for a metal's passage through a known opening. Against related measurements, mostly on supported sheets or bulk crystals, r²SCAN+rVV10 missed two of our marks. Taking a top under the free atom's energy plus 0.3 eV as passable, it gave 4 of 5 reported outcomes (3 of them inferred with DFT's help), but not the only one that was blocked, Au at bilayer silica. For K on graphene it gave a binding 46% (0.46 eV) stronger, and a height just over 7% lower, than those on graphite, against marks of 25% and 7%. It met our marks on 6 bond lengths in graphene's holes (1.2% off on average; 4 are EXAFS fits of N-doped carbon powders) and on adatoms' sites and magnetism (5 of 6 right, but not Co's site). The search can miss a lower path or minimum. A second one, with other random starts and twice the effort, moved 5 of 58 random cases' barriers by over 0.1 eV: one down by 0.4 eV (53%), and four up by 8 to 14%. Another learned potential led DFT to a barrier over 0.1 eV lower in 2 of 27 (by 4 to 5%), and to such a deeper minimum in 1 of 28 (by 7% of its binding). Cells about twice as large moved 10 barriers by 0.05 eV on average (1.5% of their mean, but 45% of the smallest), and their binding energies by up to 7%, though the cases that depend most on the k-mesh weren't among them. In 4 cases VASP, on the same structures, differed by up to 0.02 eV in the barrier (at most 8%) and up to 0.13 eV in the binding energy (29% of that one)."], "members": [{"member": "no defect", "note": "In r²SCAN+rVV10 the cell's moment is 3 μB at the upper landing and 1 at the top, so the barrier assumes that the spin changes freely on the way.", "r²SCAN+rVV10": 2.2, "HSE06+rVV10": 2.4, "rev-vdW-DF2": 1.81, "RPBE": 1.98}, {"member": "one S vacancy in the upper face", "note": "In r²SCAN+rVV10 the cell's moment is 3 μB at the upper landing and 1 at the top, so the barrier assumes that the spin changes freely on the way.", "r²SCAN+rVV10": 1.35, "HSE06+rVV10": 1.51, "rev-vdW-DF2": 0.95, "RPBE": 1.22}, {"member": "two S vacancies, one in each face and as close as they can be", "r²SCAN+rVV10": 1.67, "HSE06+rVV10": 1.42, "rev-vdW-DF2": 1.61, "RPBE": 1.66}], "agreement": {"margin": 0.1, "all methods": {"on_each_member's_sign": {"disagree": 0}, "on_each_pair's_order": {"agree": 2, "disagree": 0, "too_close_to_tell": 1}}, "HSE06+rVV10 against r²SCAN+rVV10": {"on_each_member's_sign": {"disagree": 0}, "on_each_pair's_order": {"agree": 2, "disagree": 0, "too_close_to_tell": 1}, "mean_difference": 0.0367, "mean_absolute_difference_as_percent_of_the_mean_size": 11.7, "mean_absolute_difference_in_changes_between_members_as_percent_of_their_mean_size": 52.9}, "rev-vdW-DF2 against r²SCAN+rVV10": {"on_each_member's_sign": {"disagree": 0}, "on_each_pair's_order": {"disagree": 0}, "mean_difference": -0.283, "mean_absolute_difference_as_percent_of_the_mean_size": 16.3, "mean_absolute_difference_in_changes_between_members_as_percent_of_their_mean_size": 40.0}, "RPBE against r²SCAN+rVV10": {"on_each_member's_sign": {"disagree": 0}, "on_each_pair's_order": {"disagree": 0}, "mean_difference": -0.12, "mean_absolute_difference_as_percent_of_the_mean_size": 6.9, "mean_absolute_difference_in_changes_between_members_as_percent_of_their_mean_size": 24.7}}}, {"quantity": "the atom's binding energy in the deepest minimum that was found at the opening with the sheet's atoms in their places, from the free atom (positive where it binds), in eV", "methods_and_checks": ["Plane-wave PAW DFT in our DFT code, on a neutral, free-standing sheet. r²SCAN+rVV10 (in TaS₂ and NbS₂, rev-vdW-DF2) relaxed the minima and paths, which the learned potential PET-MAD-S 1.6 proposed, and the other functionals are single points at its structures. The barriers are unchecked, as we found no measured one for a metal's passage through a known opening. Against related measurements, mostly on supported sheets or bulk crystals, r²SCAN+rVV10 missed two of our marks. Taking a top under the free atom's energy plus 0.3 eV as passable, it gave 4 of 5 reported outcomes (3 of them inferred with DFT's help), but not the only one that was blocked, Au at bilayer silica. For K on graphene it gave a binding 46% (0.46 eV) stronger, and a height just over 7% lower, than those on graphite, against marks of 25% and 7%. It met our marks on 6 bond lengths in graphene's holes (1.2% off on average; 4 are EXAFS fits of N-doped carbon powders) and on adatoms' sites and magnetism (5 of 6 right, but not Co's site). The search can miss a lower path or minimum. A second one, with other random starts and twice the effort, moved 5 of 58 random cases' barriers by over 0.1 eV: one down by 0.4 eV (53%), and four up by 8 to 14%. Another learned potential led DFT to a barrier over 0.1 eV lower in 2 of 27 (by 4 to 5%), and to such a deeper minimum in 1 of 28 (by 7% of its binding). Cells about twice as large moved 10 barriers by 0.05 eV on average (1.5% of their mean, but 45% of the smallest), and their binding energies by up to 7%, though the cases that depend most on the k-mesh weren't among them. In 4 cases VASP, on the same structures, differed by up to 0.02 eV in the barrier (at most 8%) and up to 0.13 eV in the binding energy (29% of that one)."], "members": [{"member": "no defect", "r²SCAN+rVV10": 3.91, "HSE06+rVV10": 2.98, "rev-vdW-DF2": 4.3, "RPBE": 3.45}, {"member": "one S vacancy in the upper face", "r²SCAN+rVV10": 4.48, "HSE06+rVV10": 3.32, "rev-vdW-DF2": 5.0, "RPBE": 4.11}, {"member": "two S vacancies, one in each face and as close as they can be", "r²SCAN+rVV10": 4.56, "HSE06+rVV10": 3.33, "rev-vdW-DF2": 5.02, "RPBE": 4.11}], "agreement": {"margin": 0.1, "all methods": {"on_each_member's_sign": {"disagree": 0}, "on_each_pair's_order": {"agree": 2, "disagree": 0, "too_close_to_tell": 1}}, "HSE06+rVV10 against r²SCAN+rVV10": {"on_each_member's_sign": {"disagree": 0}, "on_each_pair's_order": {"agree": 2, "disagree": 0, "too_close_to_tell": 1}, "mean_difference": -1.11, "mean_absolute_difference_as_percent_of_the_mean_size": 25.6, "mean_absolute_difference_in_changes_between_members_as_percent_of_their_mean_size": 46.2}, "rev-vdW-DF2 against r²SCAN+rVV10": {"on_each_member's_sign": {"disagree": 0}, "on_each_pair's_order": {"agree": 2, "disagree": 0, "too_close_to_tell": 1}, "mean_difference": 0.457, "mean_absolute_difference_as_percent_of_the_mean_size": 10.6, "mean_absolute_difference_in_changes_between_members_as_percent_of_their_mean_size": 20.0}, "RPBE against r²SCAN+rVV10": {"on_each_member's_sign": {"disagree": 0}, "on_each_pair's_order": {"agree": 2, "disagree": 0, "too_close_to_tell": 1}, "mean_difference": -0.427, "mean_absolute_difference_as_percent_of_the_mean_size": 9.9, "mean_absolute_difference_in_changes_between_members_as_percent_of_their_mean_size": 13.8}}}]}